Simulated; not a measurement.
{"formula": "BaGeF6", "space_group": "Fm-3m", "property": "effective masses", "method": {"name": "r²SCAN without spin–orbit coupling or phonons, as the bare bands' conductivity masses, averaged over each edge's carriers at 300 K", "program": "The DFT code and BoltzTraP2 26.3.1", "known_error": "We have no test on bands as narrow as its holes', whose masses depend strongly on the functional, and whose real carriers often hop as small polarons, while in our tests the electrons' masses of 12 semiconductors were 8% off HSE06's."}, "notes": ["The distance to the next band is the least at one k-point, among the states within 0.1 eV of the edge.", "The remaining notes are on the crystal's structure and ground state.", "The gap of a halide in r²SCAN is typically 25 to 35% too narrow, by our tests."], "values": {"electron_mass_mₑ": 0.65, "electron_density_of_states_mass_mₑ": 0.64, "effective_density_of_conduction_states_at_300_K_per_cm3": 1.3e+19, "conduction_bottom_at": "Γ", "distance_to_the_next_conduction_band_eV": 2.31, "hole_mass_mₑ": 15, "hole_density_of_states_mass_mₑ": 38, "effective_density_of_valence_states_at_300_K_per_cm3": 6e+21, "valence_top_at": "Γ", "distance_to_the_next_valence_band_eV": 0.0}, "structure": {"cell": {"a": 8.776}, "sites": [["Ba", "4a", 0, 0, 0], ["Ge", "4b", 0.5, 0.5, 0.5], ["F", "24e", 0.2948, 0, 0]], "relaxed_in": "r²SCAN", "starting_structure": "a calculated one from the Alexandria database"}, "ground_state": {"method": "r²SCAN", "program": "dft", "energy_above_hull_meV_per_atom": 81, "magnetic_order": "none"}, "notes_on_the_results": {"notes": ["Three bands meet at the valence top, to within 5 meV.", "The remaining notes are on the crystal's structure and ground state.", "The crystal lies 81 meV per atom above another structure of this formula, a measured one (COD 1010206) in space group R-3m."]}, "run_times": {"this_property": ["r²SCAN single point with band energies, 4 runs (8 atoms, 4×4×4 k-mesh): from 5 s (bands at 1 k-point) to 13 s (bands at 101 k-points) on 4 vCPUs (AMD EPYC), summing to 34 s.", "r²SCAN single point with band energies, 2 runs (8 atoms, 4×4×4 k-mesh, bands at 320 k-points): 7 to 9 s each on 16 vCPUs (AMD EPYC).", "BoltzTraP2, band interpolation and Boltzmann transport (8 atoms, 4 bands, 143 irreducible k-points): 5 s on 4 vCPUs (AMD EPYC).", "Together these used 6.9 vCPU-minutes."]}}